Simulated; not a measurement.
{"formula": "VRu3Si", "space_group": "Cmcm", "property": "plasma frequency and Fermi velocity", "method": {"name": "r²SCAN", "program": "The DFT code and BoltzTraP2 26.3.1", "known_error": "In our tests on 28 metals, its plasma frequencies missed the measured ones by 13% in the median and were mostly too high, most of all in the magnets Fe and FeSn, at 1.7 and 2.6 times the measured."}, "notes": ["BoltzTraP2 interpolated the bands from 643 irreducible k-points. The sums over the Fermi surface are at 300 K, without spin–orbit coupling. The plasma frequency is Drude's, unscreened. All electrons are taken to have one mean free path λ, which isn't calculated. Correlations that make electrons heavier are left out."], "values": {"plasma_frequency_eV": 2.93, "rms_fermi_velocity_1e5_m_per_s": 2.87, "resistivity_times_mean_free_path_1e-16_ohm_m2": 17.6, "lowest_plasma_frequency_eV": 1.51, "highest_plasma_frequency_eV": 3.69, "resistivity_times_mean_free_path_along_best_axis_1e-16_ohm_m2": 11.7, "resistivity_times_mean_free_path_along_worst_axis_1e-16_ohm_m2": 55.3}, "structure": {"cell": {"a": 4.131, "b": 15.341, "c": 4.126}, "sites": [["V", "4c", 0, 0.1482, 0.25], ["Ru", "4c", 0, 0.5616, 0.25], ["Ru", "4c", 0, 0.7497, 0.25], ["Ru", "4c", 0, 0.9375, 0.25], ["Si", "4c", 0, 0.3463, 0.25]], "relaxed_in": "r²SCAN", "starting_structure": "a calculated one from the Alexandria database"}, "ground_state": {"method": "r²SCAN", "program": "dft", "energy_above_hull_meV_per_atom": 62, "magnetic_order": "none"}, "notes_on_the_results": {"notes": ["The plasma frequency is 3.69 eV along a, 3.14 along c and 1.51 along b, with a root mean square of 2.93. On their own k-mesh, these sums have 0.52 states per eV and atom at the Fermi level.", "The resistivity times λ is 11.7 × 10⁻¹⁶ Ω m² along a, 14.9 along c and 55.3 along b, with a harmonic mean of 17.6."]}, "run_times": {"this_property": ["r²SCAN single point with band energies (10 atoms, 336 k-points, bands at 102 k-points): 48 s on 4 vCPUs (Intel Xeon).", "r²SCAN single point with band energies, 4 runs (10 atoms, 336 k-points): from 14 s (bands at 264 k-points) to 22 s (bands at 320 k-points) on 16 vCPUs (Intel Xeon), summing to 77 s.", "BoltzTraP2, band interpolation and Boltzmann transport, 3 runs (10 atoms, 8 bands): from 3 s (264 irreducible k-points) to 6 s (643 irreducible k-points) on 4 vCPUs (AMD EPYC), summing to 13 s.", "Together these used 25 vCPU-minutes."]}}